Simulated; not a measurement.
{"formula": "CsMoP2O7", "space_group": "P2_1/c", "property": "orbital make-up of the electronic states", "method": {"name": "r²SCAN+U (U = 2.7 eV on Mo), with Löwdin's projections of the states", "program": "our DFT code", "known_error": "In our tests on eleven compounds of Cr to Ni, VASP's U, which acts on other orbitals than our DFT code's, gave the d states 1 to 9 points more of the valence edge, in one made the lowest empty state another band's, and moved the d states' centre up by up to 0.4 eV and the anion's p down by up to 0.6 in the five where those were compared, while another choice of orbitals often changes a share by 10 to 60% of itself."}, "notes": ["Our DFT code projects the states on free atoms' orbitals, made orthogonal by Löwdin's method, and our own script averages over energy, so counts and shares are approximate.", "A shell's centre is the mean energy of the middle 80% of its filled states, over all its element's atoms, and its marks are the means around their 10% and 90% points. Its count includes its share of the bonds, so a formally empty shell has one too.", "What a shell has below the lowest energy that is counted, as in the 2s bands of N, O and F, is left out, so its count can be short.", "Energies are from the valence-band top, and states are counted down to −12 eV, or −17 for Cs 5p. A shell may have gaps between its marks, so its centre is a mean and needn't be a level. Weight in a distant band can pull a mark far out, and the centre too.", "The U lowers the filled states of the shell that it acts on and raises the empty ones, so these figures depend on its size.", "The shares of the highest filled and the lowest empty state are means over any states that are degenerate with them. Those within 0.3 eV can differ, since a flatter band nearby can outweigh that state.", "The rest of the states lies in shells that aren't named, such as most elements' outer s, or in no orbital, as between the atoms. Most metals' empty p shells aren't projected on, so their neighbours' counts and shares take in part of that weight.", "The empty d shell of Cs isn't projected on, so the other atoms' shares take in part of that weight.", "These states are calculated without spin–orbit coupling, which would split Cs 5p.", "The remaining notes are on the crystal's structure and ground state.", "The gap in r²SCAN+U may be too narrow, but a U on Mo or W can also open a gap in a crystal that is really a metal.", "r²SCAN+U can choose the wrong magnetic order, or give one to a crystal that really has none."], "structure": {"cell": {"a": 7.749, "b": 10.435, "c": 8.549, "beta": 104.76}, "sites": [["Cs", "4e", 0.1955, 0.1923, 0.0483], ["Mo", "4e", 0.2378, 0.6008, 0.2581], ["P", "4e", 0.1293, 0.5977, 0.8284], ["P", "4e", 0.4284, 0.6306, 0.6864], ["O", "4e", 0.0035, 0.0036, 0.7723], ["O", "4e", 0.0853, 0.7324, 0.7598], ["O", "4e", 0.144, 0.5895, 0.0062], ["O", "4e", 0.3217, 0.5594, 0.8022], ["O", "4e", 0.3229, 0.6028, 0.5155], ["O", "4e", 0.3858, 0.0734, 0.767], ["O", "4e", 0.4414, 0.7276, 0.2311]], "relaxed_in": "r²SCAN+U (U = 2.7 eV on Mo)", "starting_structure": "a calculated one from the Materials Project"}, "values": {"filled_shells": {"Cs 5p": {"electrons_per_atom": 6.0, "centre_eV": -7.07, "lower_mark_eV": -7.5, "upper_mark_eV": -5.5}, "Mo 4d": {"electrons_per_atom": 4.0, "centre_eV": -2.61, "lower_mark_eV": -7.0, "upper_mark_eV": -0.1}, "P 3p": {"electrons_per_atom": 1.1, "centre_eV": -6.55, "lower_mark_eV": -9.6, "upper_mark_eV": -3.4}, "O 2p": {"electrons_per_atom": 5.0, "centre_eV": -4.24, "lower_mark_eV": -7.9, "upper_mark_eV": -1.9}}, "shares_within_0.3_eV_of_the_valence_band_top_percent": {"Mo 4d": 56, "O 2p": 39, "P 3p": 2, "the rest": 3}, "shares_within_0.3_eV_of_the_conduction_band_bottom_percent": {"Mo 4d": 78, "O 2p": 7, "P 3p": 4, "the rest": 12}, "shares_of_the_highest_filled_state_percent": {"Mo 4d": 53, "O 2p": 43, "P 3p": 1, "the rest": 3}, "shares_of_the_lowest_empty_state_percent": {"Mo 4d": 70, "O 2p": 7, "P 3p": 5, "the rest": 18}}, "ground_state": {"method": "r²SCAN+U", "program": "our DFT code", "energy_above_hull_meV_per_atom": 0, "magnetic_order": "antiferromagnetic"}, "notes_on_the_results": {"notes": ["The highest energy at which Cs 5p holds most of the states is −6.94 eV, with no empty range between that and the next filled states.", "The remaining notes are on the crystal's structure and ground state.", "One compound that might be among its lowest competing phases, Cs₃Mo₅O₄(P₂O₇)₃ (from the Materials Project, space group P31c, with 78 atoms in its primitive cell), went uncalculated, so the energy above the hull may be too low."]}, "run_times": {"this_property": ["Our DFT code, r²SCAN+U single point with density of states (44 atoms, 36 k-points, 336-point k-mesh for the density of states, spin-polarised): 11 min on 16 vCPUs (AMD EPYC)."]}}